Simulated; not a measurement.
{"formula": "LaY3Ga4", "space_group": "P4/mmm", "property": "Bader charges", "method": {"name": "r²SCAN, with Bader's analysis of the density", "program": "our DFT code", "known_error": "In our tests on over 100 crystals, our DFT code's and VASP's mean charges of an element differed by 0.01 e in the median, and by about 0.3 e at most, in perchlorates, where our DFT code's match a calculation with all the electrons."}, "notes": ["A Bader charge is not an oxidation state: in a salt it's usually smaller, and in an alloy it also counts how the atoms share the space.", "Our own script averages the atoms' charges, and gives any maximum of the density on a bond between two like atoms of a non-metal or metalloid to those atoms.", "Electrons between the atoms, as in an electride, count as an atom's unless the density has a maximum there."], "values": {"mean_charges_e": {"La": 1.13, "Y": 1.46, "Ga": -1.38}, "mean_basin_volumes_Å3": {"La": 23.9, "Y": 17.6, "Ga": 28.4}}, "structure": {"cell": {"a": 5.126, "c": 7.228}, "sites": [["La", "1a", 0, 0, 0], ["Y", "1b", 0, 0, 0.5], ["Y", "1c", 0.5, 0.5, 0], ["Y", "1d", 0.5, 0.5, 0.5], ["Ga", "4i", 0, 0.5, 0.2625]], "relaxed_in": "r²SCAN", "starting_structure": "a calculated one from the Alexandria database"}, "ground_state": {"method": "r²SCAN", "program": "our DFT code", "energy_above_hull_meV_per_atom": 115, "magnetic_order": "none"}, "run_times": {"this_property": ["Our DFT code, r²SCAN single point with Bader charges (8 atoms, 490 k-points): 20 s on 4 vCPUs (AMD EPYC)."]}}